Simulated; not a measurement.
{"formula": "C5H8N10", "space_group": "P2_1", "property": "effective masses", "method": {"name": "r²SCAN+rVV10 without spin–orbit coupling or phonons, as the bare bands' conductivity masses, averaged over each edge's carriers at 300 K", "program": "The DFT code and BoltzTraP2 26.3.1"}, "notes": ["A carrier's mass is the harmonic mean over directions.", "The distance to the next band is the least at one k-point, among the states within 0.1 eV of the edge.", "A density-of-states mass gives the effective density of states at 300 K, and can lie under the conductivity mass where a band isn't parabolic.", "Values are capped at 50 mₑ. A heavier mass is only rough, and the interpolation's noise can make it far too light.", "Coordinates of k are in the reciprocal axes of the conventional cell.", "The remaining notes are on the crystal's structure and ground state.", "In a crystal of molecules, the gap in r²SCAN+rVV10 was typically 35 to 45% narrower than by G₀W₀ in our tests."], "caution": "The crystal's structure or ground state is in some doubt; see the notes after the results.", "structure": {"cell": {"a": 3.537, "b": 15.835, "c": 8.249, "beta": 102.4}, "sites": [["C", "2a", 0.0185, 0, 0.0602], ["C", "2a", 0.1055, 0.3172, 0.101], ["C", "2a", 0.13, 0.2141, 0.596], ["C", "2a", 0.1938, 0.4756, 0.0968], ["C", "2a", 0.2503, 0.3952, 0.1685], ["H", "2a", 0.0911, 0.884, 0.3076], ["H", "2a", 0.1227, 0.0907, 0.5241], ["H", "2a", 0.0989, 0.6678, 0.7439], ["H", "2a", 0.2122, 0.7998, 0.5538], ["H", "2a", 0.2275, 0.4056, 0.5808], ["H", "2a", 0.4414, 0.6152, 0.6819], ["H", "2a", 0.4654, 0.2528, 0.8103], ["H", "2a", 0.4868, 0.1435, 0.7729], ["N", "2a", 0.0201, 0.754, 0.9574], ["N", "2a", -0.0099, 0.148, 0.5002], ["N", "2a", 0.0094, 0.2916, 0.5462], ["N", "2a", 0.1379, 0.3601, 0.6511], ["N", "2a", 0.1936, 0.0187, 0.1905], ["N", "2a", 0.2562, 0.6648, 0.6541], ["N", "2a", 0.3872, 0.5305, 0.2095], ["N", "2a", 0.3848, 0.2026, 0.7364], ["N", "2a", 0.4475, 0.9865, 0.6579], ["N", "2a", 0.4757, 0.4046, 0.3218]], "relaxed_in": "r²SCAN+rVV10", "starting_structure": "a measured one from the Crystallography Open Database"}, "values": {"electron_mass_mₑ": 18, "electron_masses_by_direction_mₑ": {"along a": 7.0, "along b": 44, "normal to the ab plane": "over 50"}, "electron_density_of_states_mass_mₑ": 12, "effective_density_of_conduction_states_at_300_K_per_cm3": 1e+21, "conduction_bottom_at": "zone-boundary point k = (0.5, 0, 0)", "distance_to_the_next_conduction_band_eV": 0.0, "hole_mass_mₑ": 46, "hole_masses_by_direction_mₑ": {"along c": 32, "normal to the bc plane": "over 50", "along b": "over 50"}, "hole_density_of_states_mass_mₑ": 20, "effective_density_of_valence_states_at_300_K_per_cm3": 2.3e+21, "valence_top_at": "zone-boundary point k = (0.5, 0, −0.5)", "distance_to_the_next_valence_band_eV": 0.0}, "ground_state": {"method": "r²SCAN+rVV10", "program": "dft", "energy_above_hull_meV_per_atom": 290, "magnetic_order": "none"}, "notes_on_the_results": {"notes": ["The conduction band comes within 0.02 eV of its bottom at the zone-boundary point k = (0.5, 0, −0.5) too.", "Electrons, whose edge lies at the zone-boundary point k = (0.5, 0, 0): 6.96 mₑ along a, 44.2 along b and 530 normal to the ab plane, with a harmonic mean of 17.8. Their band comes within 0.02 eV of that edge at the zone-boundary point k = (0.5, 0, −0.5), where the gap counts as direct. Their density-of-states mass, with all bands and valleys, is 11.9 mₑ. At the edge's own wavevector, the next band lies 0.04 eV higher. Among the states within 0.1 eV of the edge, that vertical distance falls to zero.", "Holes, whose edge lies at the zone-boundary point k = (0.5, 0, −0.5): 31.5 mₑ along c, 55 normal to the bc plane and 65 along b, with a harmonic mean of 46.0. Their density-of-states mass, with all bands and valleys, is 20.1 mₑ. At the edge's own wavevector, the next band lies 0.04 eV lower. Among the states within 0.1 eV of the edge, that vertical distance falls to zero.", "The remaining notes are on the crystal's structure and ground state.", "Its volume ends 7% smaller and its cell's a ends 6% shorter than in the measured structure from which it began. The calculation leaves out thermal and zero-point expansion."], "on_the_method": {"known_error": "We have no test on crystals of molecules or on bands as narrow as its electrons' and holes', whose masses depend strongly on the functional, and whose real carriers often hop as small polarons."}}, "run_times": {"this_property": ["r²SCAN+rVV10 single point with band energies, 4 runs (46 atoms, 24 k-points): from 16 s (bands at 82 k-points) to 1.7 min (bands at 320 k-points) on 16 vCPUs, summing to 3.7 min.", "BoltzTraP2, band interpolation and Boltzmann transport (46 atoms, 6 bands, 97 irreducible k-points): 3 s on 4 vCPUs (AMD EPYC).", "Together these used 59 vCPU-minutes."]}}